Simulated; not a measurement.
{"formula": "Rb3KLi2Bi2", "space_group": "P3m1", "property": "effective masses", "method": {"name": "r²SCAN+rVV10 without spin–orbit coupling or phonons, as the bare bands' conductivity masses, averaged over each edge's carriers at 300 K", "program": "The DFT code and BoltzTraP2 26.3.1", "known_error": "In our tests on two lead chalcogenides, of whose gaps spin–orbit coupling takes much, masses without it were about four times the measured ones or more."}, "notes": ["A carrier's mass is the harmonic mean over directions.", "The distance to the next band is the least at one k-point, among the states within 0.1 eV of the edge.", "Spin–orbit coupling splits a degenerate valence top, and can make the holes' density-of-states mass lighter.", "The remaining notes are on the crystal's structure and ground state.", "Without spin–orbit coupling, the gap in r²SCAN+rVV10 of a compound of Pb, Bi or Po can be far wider than the real one, as it is in PbTe and Bi₂Te₃.", "With spin–orbit coupling a gap in r²SCAN+rVV10 is usually too narrow, so it needn't be nearer the real one than the gap without."], "caution": "Some of these results are doubtful; see the notes after them.", "values": {"electron_mass_mₑ": 0.14, "electron_masses_by_direction_mₑ": {"in the ab plane": 0.12, "along c": 0.17}, "electron_density_of_states_mass_mₑ": 0.13, "effective_density_of_conduction_states_at_300_K_per_cm3": 1.2e+18, "conduction_bottom_at": "Γ", "distance_to_the_next_conduction_band_eV": 1.86, "hole_mass_mₑ": 1.4, "hole_masses_by_direction_mₑ": {"in the ab plane": 1.0, "along c": 4.2}, "hole_density_of_states_mass_mₑ": 2.3, "effective_density_of_valence_states_at_300_K_per_cm3": 8.7e+19, "valence_top_at": "Γ", "distance_to_the_next_valence_band_eV": 0.0}, "structure": {"cell": {"a": 5.44, "c": 11.932}, "sites": [["Rb", "1a", 0, 0, 0], ["Rb", "1a", 0, 0, 0.3288], ["Rb", "1b", "1/3", "2/3", 0.5049], ["K", "1b", "1/3", "2/3", 0.8268], ["Li", "1c", "2/3", "1/3", 0.1635], ["Li", "1c", "2/3", "1/3", 0.6756], ["Bi", "1a", 0, 0, 0.6726], ["Bi", "1b", "1/3", "2/3", 0.1639]], "relaxed_in": "r²SCAN+rVV10", "starting_structure": "a calculated one from the Open Quantum Materials Database"}, "ground_state": {"method": "r²SCAN+rVV10", "program": "dft", "energy_above_hull_meV_per_atom": 46, "magnetic_order": "none"}, "notes_on_the_results": {"notes": ["Spin–orbit coupling, which is left out, takes much of HSE06's gap, so the real masses may be far from these, and even several times lighter.", "Two bands meet at the valence top, to within 5 meV.", "With spin–orbit coupling HSE06 leaves little or no gap, so the real crystal may be a semimetal without these band edges."]}, "run_times": {"this_property": ["r²SCAN+rVV10 single point with band energies (8 atoms, 72 k-points, bands at 31 k-points): 20 s on 4 vCPUs (Intel Xeon).", "r²SCAN+rVV10 single point with band energies, 5 runs (8 atoms, 72 k-points): from 8 s to 26 s (both of those: bands at 320 k-points) on 16 vCPUs, summing to 72 s.", "BoltzTraP2, band interpolation and Boltzmann transport (8 atoms, 5 bands, 326 irreducible k-points): 10 s on 4 vCPUs (Intel Xeon).", "Together these used 21 vCPU-minutes."]}}